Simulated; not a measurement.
{"formula": "Nb6O13", "space_group": "C2/m", "property": "phonon-limited electrical resistivity", "method": {"name": "An attempt at harmonic phonons and their coupling to the electrons by linear response in PBEsol, without spin–orbit coupling, and then at the Boltzmann equation, whose result our own script scales to the converged plasma energy", "program": "dft", "known_error": "In our tests on 16 compounds, which were without spin–orbit coupling, it gave 0.45 to 1.6 times the measured resistivities, and typically 0.75 times. Those runs had passed the checks that this one failed."}, "notes": ["It's in PBEsol since the DFT code's linear response in r²SCAN, as we've set it up, could have outlasted the time that we give a run."], "caution": "Some of these results are doubtful; see the notes after them.", "values": {"resistivity_300K_microohm_cm": null}, "structure": {"cell": {"a": 13.028, "b": 3.858, "c": 10.605, "beta": 103.14}, "sites": [["Nb", "4i", 0.0791, 0, 0.599], ["Nb", "4i", 0.1408, 0, 0.9736], ["Nb", "4i", 0.2109, 0, 0.3552], ["O", "2a", 0, 0, 0], ["O", "4i", 0.0752, 0, 0.3958], ["O", "4i", 0.1068, 0, 0.7983], ["O", "4i", 0.1813, 0, 0.1847], ["O", "4i", 0.2543, 0, 0.5955], ["O", "4i", 0.3157, 0, 0.0048], ["O", "4i", 0.3769, 0, 0.3991]], "relaxed_in": "r²SCAN", "starting_structure": "a guess, made by putting other elements into another crystal's structure, and relaxing or resizing it with learned potentials"}, "ground_state": {"method": "r²SCAN", "program": "dft", "energy_above_hull_meV_per_atom": 32, "magnetic_order": "none"}, "notes_on_the_results": {"notes": ["No value is given. Its phonons are real at the calculated wavevectors but come out imaginary between them, as they do in a crystal that is nearly unstable, or on a mesh that is too coarse. One such is 3.8i meV, which may be a real instability or the interpolation's fault. There were 2 runs, in which the phonons' mesh, the k-points and the Fermi surface's mesh stood for supercells of the following widths. At 12, 35 and 93 Å, some phonons came out imaginary between the calculated wavevectors, and λ was 1.74. At 15, 29 and 117 Å, some phonons came out imaginary between the calculated wavevectors. No larger mesh was tried, by our limits on a calculation's memory and time. The last run that gave numbers is the one at 12, 35 and 93 Å.", "The run's numbers follow all the same. They may be far off.", "The DFT code relaxed the crystal again in PBEsol, where its volume is 1.7% smaller, its cell's proportions change by 3% and its atoms move by up to 0.12 Å. Linear response gave its harmonic phonons and their coupling to the electrons, on a mesh that stands for a supercell 12 Å wide. The electrons' smearing of 0.4 eV, with which the phonons were calculated, can hide a weak charge-density wave. For the sums over the Fermi surface, the phonons and their coupling were interpolated onto a much denser mesh.", "By the Boltzmann equation, phonons give a perfect crystal 528 μΩ cm at 300 K, as the inverse of its mean conductivity. Its principal values are 252 along b, 890 at 49° to a and 1694 at 36° to c.", "Carriers, in PBEsol: a plasma energy of 1.78 eV, 0.22 states per eV per atom at the Fermi level, and a root mean square speed of 0.27 × 10⁶ m/s. The plasma energy is a root mean square over directions. Its principal values are 0.917 at 19° to c, 1.38 at 31° to a and 2.60 along b. The density of states is averaged over much less than 0.1 eV, and a mean over that range differs from it.", "Scattering: λ = 1.74, and λ_tr = 1.93 with each collision counted by how much it turns the current. Half of λ_tr comes from phonons under 5.0 meV. The lifetime, by Drude's formula, is 2.92 fs.", "In μΩ cm, the resistivity is 1207 λ_tr over the square of the plasma energy in eV, times 0.95 for how fully 300 K excites the phonons, and times 0.76 for the rest: the current favours the states that scatter least, and the bands change within kT of the Fermi level. With only the temperature and the phonons' excitation changed, as in Ziman's formula, it rises by 0.360% per K at 300 K, and falls to 110 μΩ cm at 77 K, where that formula errs high. Half of the resistivity at 77 K comes from phonons under 3.9 meV.", "The mean free path, weighted by the current, is 1.26 nm. That is so short that a real crystal's resistivity would begin to saturate, below this value. A square wire 8 nm wide along b, the best of three directions at right angles, would have 274 μΩ cm, if its walls scatter every electron diffusely. Wires in other directions may differ: in our two tests on cubic metals, they gave up to 7% more in NiAl, and about twice as much in ReO₃.", "By Drude's formula, the resistivity is scaled from the plasma energy on the Fermi surface's mesh to the converged one. The mean free path isn't scaled, and its change with the mesh isn't given. With an eighth of the points on the mesh for the Fermi surface, the resistivity comes out 2% higher, and changes by up to 4% along single directions, and the wire's differs by 3%. The full mesh's density of states is within 3% of the converged one. These numbers are from the run at 12, 35 and 93 Å. The phonons were calculated directly at none of the wavevectors that would double the primitive cell, so an instability there could be missed. The usual correction of the interpolated phonons, from a finer mesh of k-points, couldn't be had, so they are interpolated plainly, which can put λ a fifth or more off.", "Its λ is over 1.3, and one so large is often overstated. In our test, three compounds with one got about two to three times the λ that measurements give. The resistivity rises with λ."]}, "run_times": {"this_property": ["PBEsol single point (19 atoms, 40 k-points): 15 s on 4 vCPUs (Intel Xeon).", "PBEsol single point (19 atoms, 400 k-points): 18 s on 16 vCPUs (Intel Xeon).", "PBEsol relaxation (19 atoms, 160 k-points, 9 steps): 17 s on 16 vCPUs (Intel Xeon).", "PBEsol DFPT electron–phonon coupling with its ground state, Boltzmann resistivity and Eliashberg equations (19 atoms, 243 k-points, 9-point q-mesh, 4,608-point fine k- and q-mesh): 3.6 h on 60 vCPUs (Intel Xeon).", "PBEsol DFPT electron–phonon coupling with its ground state, Boltzmann resistivity and Eliashberg equations, completed despite an imaginary phonon (19 atoms, 120 k-points, 15-point q-mesh, 7,680-point fine k- and q-mesh): 10 h on 60 vCPUs (Intel Xeon).", "Together these used 823 vCPU-hours."]}}